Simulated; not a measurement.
{"formula": "Fr2CuAsBr6", "space_group": "Fm-3m", "property": "band gap", "method": {"name": "HSE06, without phonons or spin–orbit coupling, but for the values that name the coupling", "program": "dft", "known_error": "In our tests on 80 compounds of Cu or Ag, HSE06 missed the measured gap by 0.35 eV on average, and was usually too narrow."}, "notes": ["The change that spin–orbit coupling makes to the gap is from HSE06 made self-consistent with it.", "The remaining notes are on the crystal's structure and ground state.", "Nearly all the compounds of Fr from which the hull is built are copies of like elements' compounds, so a missing competing phase is likelier than usual.", "r²SCAN binds monovalent Cu in halides too weakly against divalent Cu and the metal, by 0.3 to 0.5 eV for each Cu atom in our tests against measurement. So it makes the real CuCl, CuBr and CuI unstable, and halides with less Cu too stable."], "values": {"band_gap_eV": 1.02, "gap_type": "indirect", "valence_top_at": "X", "conduction_bottom_at": "L", "least_direct_gap_eV": 2.34, "least_direct_gap_at": "L", "band_gap_with_spin_orbit_eV": 1.01, "least_direct_gap_with_spin_orbit_eV": 2.2}, "structure": {"cell": {"a": 10.67}, "sites": [["Fr", "8c", 0.25, 0.25, 0.25], ["Cu", "4a", 0, 0, 0], ["As", "4b", 0.5, 0.5, 0.5], ["Br", "24e", 0.2477, 0, 0]], "relaxed_in": "r²SCAN+rVV10", "starting_structure": "a guess, made by putting other elements into a known structure and scaling its cell"}, "ground_state": {"method": "r²SCAN+rVV10", "program": "dft", "energy_above_hull_meV_per_atom": 28, "band_gap_eV": 0.33, "band_gap_with_spin_orbit_eV": 0.32, "magnetic_order": "none"}, "run_times": {"this_property": ["HSE06 single point (10 atoms, 4×4×4 k-mesh): 29 s on 16 vCPUs (Intel Xeon).", "HSE06 single point with band energies (10 atoms, 16 k-points, bands at 1 k-point): 4 s on 16 vCPUs (AMD EPYC).", "HSE06+SOC single point with band energies (10 atoms, 16 k-points, bands at 1 k-point): 3.5 min on 32 vCPUs (Intel Xeon).", "Together these used 2.0 vCPU-hours."]}}